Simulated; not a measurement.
{"formula": "Hf2TiSe4", "space_group": "C2/m", "property": "band gap", "method": {"name": "HSE06, without phonons or spin–orbit coupling", "program": "dft", "known_error": "In our tests HSE06 left no gap in two magnets that are measured to have one of about 1 eV or more."}, "notes": ["The calculation keeps the crystal's symmetry, so it could miss a gap that needs orbitals or charges to order, or atoms to pair.", "The remaining notes are on the crystal's structure and ground state.", "Without a U, r²SCAN can turn an insulating sulfide or selenide with moments into a metal, as r²SCAN did GaV₄S₈ in our tests, though most such metals had no gap in HSE06 either.", "r²SCAN can give a metal moments that are too large, or that the real one lacks, and can choose the wrong order."], "structure": {"cell": {"a": 14.295, "b": 3.639, "c": 6.483, "beta": 116.48}, "sites": [["Hf", "4i", 0.2534, 0, 0.2751], ["Ti", "2a", 0, 0, 0], ["Se", "4i", 0.1152, 0, 0.4469], ["Se", "4i", 0.3727, 0, 0.0392]], "relaxed_in": "r²SCAN", "starting_structure": "a calculated one from the Alexandria database"}, "values": {"band_gap_eV": 0.0}, "ground_state": {"method": "r²SCAN", "program": "dft", "energy_above_hull_meV_per_atom": 24, "band_gap_eV": 0.0, "band_gap_with_spin_orbit_eV": 0.0, "magnetic_order": "antiferromagnetic"}, "run_times": {"this_property": ["HSE06 single point with band energies (14 atoms, 54 k-points, bands at 12 k-points, spin-polarised): 2.4 min on 16 vCPUs (AMD EPYC).", "HSE06 single point with band energies (14 atoms, 54 k-points, bands at 12 k-points, spin-polarised): 86 s on 32 vCPUs (AMD EPYC).", "PBEsol+U single point, 2 runs (14 atoms, 12 k-points, spin-polarised): 12 to 16 s each on 4 vCPUs (AMD EPYC).", "PBEsol+U search for the lowest filling of the orbitals (14 atoms, 12 k-points, spin-polarised, light settings): 87 s on 4 vCPUs (AMD EPYC).", "Together these used 91 vCPU-minutes."]}}